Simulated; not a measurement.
{"formula": "In2O3", "space_group": "Ia-3", "property": "point defect", "of": {"defect": "interstitial Si"}, "method": {"name": "DD-RSH-CAM supercell at one k-point, with the atoms relaxed from where r²SCAN left them after a search in PBEsol, and corrected for its size, with r²SCAN's changes of energy in a larger supercell of 160 atoms", "program": "VASP 6.6.1, with our DFT code for the band gap and the permittivities, and pydefect 0.10.1 for the correction", "known_error": "This sort of defect wasn't checked systematically, but donors' levels deeper than 0.1 eV were 0.4 eV from measured ones on average, and anion vacancies' 0.2 eV; those tests had no larger supercell and no relaxation in the hybrid. This method failed a later check on impurities of many sorts, though it would have passed without the cases in Ge. It missed 6 of 24 measured levels, and we allowed at most a fifth. With each missed one put at a band edge, it was off by 19% of the gap on average, and a guess of mid-gap by 28%. That leaves out 82 more, which it hadn't settled or hadn't been run for. Of the 17 in hosts other than Ge it missed 3, and was off by 14%, against that guess's 25%."}, "notes": ["Only its likeliest places were calculated, so a lower one may have been missed. Only the nearest neighbours are listed, so longer bonds may be left out.", "In our tests on nine oxides of Zn, Cd or main-group metals, DD-RSH-CAM's gap was always wider than the measured one, by 0.7 eV on average. So this gap may be too wide, and levels may lie nearer one edge or both than is given.", "The remaining notes are on the crystal's structure and ground state.", "The gap of an oxide of Zn, Cd, In or tetravalent Sn in r²SCAN is often half the real one."], "caution": "Some of these results are doubtful; see the notes after them.", "structure": {"cell": {"a": 10.158}, "sites": [["In", "8a", 0, 0, 0], ["In", "24d", 0.2839, 0, 0.25], ["O", "48e", 0.0954, 0.1402, 0.6321]], "relaxed_in": "r²SCAN", "starting_structure": "a measured one from the Crystallography Open Database"}, "values": {"host_band_gap_eV": 3.7, "stable_charges": null, "transition_levels": [{"charges": "+4/+3", "above_valence_band_eV": null, "below_conduction_band_eV": null}, {"charges": "+3/+2", "above_valence_band_eV": null, "below_conduction_band_eV": null}, {"charges": "+2/+1", "above_valence_band_eV": null, "below_conduction_band_eV": null}, {"charges": "+1/0", "above_valence_band_eV": null, "below_conduction_band_eV": null}]}, "ground_state": {"method": "r²SCAN", "program": "our DFT code", "energy_above_hull_meV_per_atom": 0, "magnetic_order": "none"}, "notes_on_the_results": {"notes": ["Charges from +4 to 0 were calculated, in a supercell of 80 atoms whose images lie 10.2 Å apart. There, at one mean-value k-point, away from Γ, VASP relaxed 21 defect structures with PBEsol, and then, with r²SCAN, the best at each charge that the defect held. A relaxation stops, often at its first step in the second functional, once it is predicted to gain under 4 meV more in the first or 8 meV in the second, and that gain is counted. One that runs out of steps may have up to 50 meV left. The size correction (after Kumagai and Oba) uses a static permittivity of 10.5.", "VASP then relaxed the perfect cell and four of the defect's structures in DD-RSH-CAM, on the same lattice. The perfect cell's atoms moved by up to 0.02 Å, which gained 0.05 eV, and the defect's structures were given the same moves beforehand. The valence-band top is the perfect cell's highest level, moved by r²SCAN's step from its k-point to the true top. The gap of 3.70 eV is DD-RSH-CAM's by our DFT code on r²SCAN's structure, plus the 0.01 eV by which relaxing widened it at the cell's k-point. DD-RSH-CAM's share of exact exchange falls from 100% at short range to 23% at long range, which is the inverse of the crystal's electronic permittivity, and is half way between at 0.3 Å.", "With r²SCAN, VASP also relaxed the states that are stable or nearly so in a larger supercell, of 160 atoms whose images lie 14.4 Å apart, and corrected them likewise. That changed their energies by −0.01 eV at +4. DD-RSH-CAM wasn't run in that cell, and its energies at those charges are given the same changes.", "As the Fermi level rises through the gap, the defect's charge seems to go from +4 to +3, then +2, then +1, then 0. (+4/+3) isn't settled: at a charge of +3, no state was found that holds its electron, but with a calculated band mass of 0.21 free-electron masses that would be bound too tightly for a hydrogen-like model. (+3/+2) isn't settled: at a charge of +3, no state was found that holds its electron, but with a calculated band mass of 0.21 free-electron masses that would be bound too tightly for a hydrogen-like model. (+2/+1) isn't settled: at a charge of +2, a further electron may well be held like the one before it, but this method can't show by how much. (+1/0) isn't settled: at a charge of +1, a further electron may well be held like the one before it, but this method can't show by how much. It isn't known whether the defect can turn negative.", "Counting from the valence-band top, the study from r²SCAN's energies, in HSE06's gap of 2.6 eV, has (+4/+3) not settled; (+3/+2) not settled; (+2/+1) not settled; (+1/0) not settled. Not all of that study's levels are settled.", "At a charge of +4, it has 4 O at 1.61 Å, and 2 O atoms have moved 0.7 Å towards it.", "In DD-RSH-CAM some of the charge is in a band at a charge of +3 and 0, so those are left out.", "The defect's own relaxation in DD-RSH-CAM gained 0.11 eV at +4 and 0.12 eV at +1.", "These further numbers aren't settled. States at a charge of +3 and 0 aren't counted, since some of the charge is in a band. If they are counted, then by DD-RSH-CAM's own states, at +4, +3, +1 and 0, (+4/+3) lies 0.59 eV below the conduction-band bottom, and (+1/0) lies 0.42 eV inside the conduction band. The energy of so spread an electron depends on the cell. At its one k-point, the perfect crystal's lowest empty level lies 0.98 eV above the conduction-band bottom, and the electron gains up to 0.41 eV by exchange with itself.", "This defect has settled charges or levels only in r²SCAN, so no other functional confirms them.", "Across a series of dopants between the atoms in this crystal, r²SCAN and HSE06 agree on the trend of the levels that both give as values. Among 5 dopants, 11 pairs of those levels have the same charges and lie at least 5% of the gap apart in some functional, and both put 11 of these pairs in the same order. That leaves out any level that one of them doesn't settle, on which they may agree less. On whether a dopant can turn positive, negative, both or neither anywhere in the gap, they agree for 7 of the 7 whose stable charges both give. DD-RSH-CAM has too few of those levels to be compared."]}, "run_times": {"this_property": ["Our DFT code, r²SCAN DFPT permittivity and Born charges with their ground state (40 atoms, 3×3×3 k-mesh, further k-points of its own for the field's response): 66 s on 16 vCPUs (AMD EPYC).", "Our DFT code, RPA@r²SCAN dielectric matrix at one q-point with its ground state (40 atoms, 1 k-point, 2,186 empty bands, 100 eV screening cutoff): 75 s on 16 vCPUs (AMD EPYC).", "Our DFT code, DD-RSH-CAM single point (40 atoms, 3×3×3 k-mesh): 2.2 min on 16 vCPUs (AMD EPYC).", "Our DFT code, DD-RSH-CAM's screened stand-in single point with band energies (40 atoms, 3×3×3 k-mesh, bands at 4 k-points): 3.5 min on 32 vCPUs (AMD EPYC).", "Our DFT code, r²SCAN single point (40 atoms, 3×3×3 k-mesh): 7 s on 4 vCPUs (AMD EPYC).", "Our DFT code, HSE06 single point with band energies (40 atoms, 3×3×3 k-mesh, bands at 4 k-points): 1.7 min on 32 vCPUs (AMD EPYC).", "Our DFT code, r²SCAN single point with band energies (40 atoms, 32 k-points, bands at 4 k-points): 18 s on 4 vCPUs (AMD EPYC).", "Our DFT code, r²SCAN DFPT Γ-point phonons, permittivity and Born charges with their ground state (40 atoms, 3×3×3 k-mesh, further k-points of its own for the field's response): 2.6 min on 16 vCPUs (AMD EPYC).", "pydefect, finite-size charge corrections, 23 runs: 2 to 4 s each on 4 vCPUs, summing to 49 s.", "Its runs, timed or not, include those on the perfect crystal, and the semilocal search for the defect's structures."]}}